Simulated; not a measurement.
{"material": "amorphous Si₀.₉Mg₀.₁O₁.₉ on GaN", "family": "amorphous insulators on GaN and silicon carbide", "design": {"channel": "GaN", "host": "Si", "guest": "Mg", "share": 0.1, "nitrogen": 0}, "what": "one periodic stack of amorphous Si₀.₉Mg₀.₁O₁.₉ and GaN(0001), with two interfaces", "formula": "Ga120Mg4H18N120O89Si38", "method": "Quenched from the melt with the learned potential PET-MAD, and partly relaxed in r²SCAN with the channel's inner planes held. The barriers use this stack's line-up, HSE06 edges for the channel, and dielectric-dependent PBE0 edges for the vibrating glass. The channel is two mirrored halves, whose backs are capped with hydrogen and face each other across a gap.", "check_against_measurements": {"summary": "Barriers for holes were compared with 18 photoemission values from three groups, mostly of simple oxides on GaN. A change of insulator within one group's values was 0.63 eV off, against 1.03 eV for predicting no change, but among the metal oxides alone it was hardly better than predicting no change. Barriers for electrons failed the same check (1.6 eV off, no better than no change), and oxynitrides, the interface's own dipole and the other properties are unchecked.", "properties": {"barrier for holes": {"bar": "missed, with an error in a change of 0.63 eV, where 0.5 was allowed and predicting no change gives 1.03", "least_change_taken_as_resolved": "0.65 eV"}}, "failed": {"barrier for electrons": "an error in a change of 1.63 eV, against a bar of 0.50 and 1.60 for predicting no change"}}, "known_limit": "Against 12 measured cases on GaN and SiC, ten of this method's conduction edges were within about 0.8 eV, as often high as low. MgO's was about 3 eV too low, and that of an oxide of Al and Ti 1.5 eV too high. So a change in the barrier for electrons between insulators was no better than predicting none.", "caveats": ["By our own rule, a cell is partly crystallised if its cations' strongest Bragg peak is over half a perfect crystal's. Glassy ones have 0.15 to 0.4 of it, and some lie between.", "The hybrid's gaps of these glasses can miss those of real films by about 2 eV either way. Silica's is 9.9 eV against a measured 8.9 (Afanas'ev and Stesmans, 2000), and MgO's barriers on GaN are 2.3 eV for holes and 0.1 for electrons, against a measured 1.2 and 2.8 (Supardan and colleagues, 2019)."], "against_photoemission": "This very pair wasn't compared. In the check's SiO₂ on GaN, the barrier for holes is within 0.1 eV of the median of 2 series of measurements (whose values span 1.2 eV). This design may miss by another amount.", "quench_ps": 13.8, "partly_crystallised": false, "strongest_bragg_peak_of_the_cations": 0.32, "barriers_ev": {"electrons": 4.056, "holes": 1.657}, "r2scan_gap_at_one_k_point_ev": 1.676, "largest_force_left_ev_angstrom": 0.09, "structure_from_learned_potential": {"lattice_angstrom": [[9.567, 5.524, 0.0], [-9.567, 5.524, 0.0], [0.0, 0.0, 48.17]], "sites_fractional": [["Ga", 0.9994, 0.4992, 0.5819], ["Ga", 0.1647, 0.8295, 0.5824], ["Ga", 0.0178, 0.009, 0.5798], ["Ga", 0.1519, 0.3291, 0.5804], ["Ga", 0.3382, 0.6681, 0.5823], ["Ga", 0.3178, 0.1605, 0.5803], ["Ga", 0.4862, 0.4932, 0.5839], ["Ga", 0.6672, 0.8453, 0.583], ["Ga", 0.4939, 0.9953, 0.5823], ["Ga", 0.6628, 0.3298, 0.5839], ["Ga", 0.8271, 0.6693, 0.583], ["Ga", 0.84, 0.1624, 0.5822], ["N", 0.1676, 0.6651, 0.57], ["N", 0.3299, 0.9989, 0.5688], ["N", 0.1672, 0.1789, 0.5649], ["N", 0.323, 0.4952, 0.5685], ["N", 0.4997, 0.8346, 0.5677], ["N", 0.4949, 0.3282, 0.5708], ["N", 0.6577, 0.6676, 0.5717], ["N", 0.845, 0.0013, 0.5688], ["N", 0.6686, 0.1647, 0.5712], ["N", 0.8299, 0.5015, 0.5709], ["N", 0.9962, 0.8305, 0.5691], ["N", 0.9901, 0.3347, 0.5667], ["Ga", 0.1674, 0.6665, 0.5289], ["Ga", 0.3331, 0.9995, 0.5284], ["Ga", 0.1668, 0.1685, 0.5262], ["Ga", 0.3318, 0.4992, 0.5285], ["Ga", 0.4999, 0.8332, 0.5281], ["Ga", 0.4994, 0.3329, 0.5292], ["Ga", 0.6649, 0.667, 0.5296], ["Ga", 0.8349, 0.0004, 0.5283], ["Ga", 0.6673, 0.1665, 0.5293], ["Ga", 0.8331, 0.5001, 0.5292], ["Ga", 0.9993, 0.8326, 0.5285], ["Ga", 0.999, 0.3335, 0.5273], ["N", 0.0, 0.5, 0.5153], ["N", 0.1667, 0.8333, 0.5153], ["N", 0.0, 0.0, 0.5153], ["N", 0.1667, 0.3333, 0.5153], ["N", 0.3333, 0.6667, 0.5153], ["N", 0.3333, 0.1667, 0.5153], ["N", 0.5, 0.5, 0.5153], ["N", 0.6667, 0.8333, 0.5153], ["N", 0.5, 0.0, 0.5153], ["N", 0.6667, 0.3333, 0.5153], ["N", 0.8333, 0.6667, 0.5153], ["N", 0.8333, 0.1667, 0.5153], ["Ga", 0.0, 0.5, 0.4746], ["Ga", 0.1667, 0.8333, 0.4746], ["Ga", 0.0, 0.0, 0.4746], ["Ga", 0.1667, 0.3333, 0.4746], ["Ga", 0.3333, 0.6667, 0.4746], ["Ga", 0.3333, 0.1667, 0.4746], ["Ga", 0.5, 0.5, 0.4746], ["Ga", 0.6667, 0.8333, 0.4746], ["Ga", 0.5, 0.0, 0.4746], ["Ga", 0.6667, 0.3333, 0.4746], ["Ga", 0.8333, 0.6667, 0.4746], ["Ga", 0.8333, 0.1667, 0.4746], ["N", 0.1667, 0.6667, 0.4613], ["N", 0.3333, 1.0, 0.4613], ["N", 0.1667, 0.1667, 0.4613], ["N", 0.3333, 0.5, 0.4613], ["N", 0.5, 0.8333, 0.4613], ["N", 0.5, 0.3333, 0.4613], ["N", 0.6667, 0.6667, 0.4613], ["N", 0.8333, 1.0, 0.4613], ["N", 0.6667, 0.1667, 0.4613], ["N", 0.8333, 0.5, 0.4613], ["N", 0.0, 0.8333, 0.4613], ["N", 1.0, 0.3333, 0.4613], ["Ga", 0.1667, 0.6667, 0.4207], ["Ga", 0.3333, 1.0, 0.4207], ["Ga", 0.1667, 0.1667, 0.4207], ["Ga", 0.3333, 0.5, 0.4207], ["Ga", 0.5, 0.8333, 0.4207], ["Ga", 0.5, 0.3333, 0.4207], ["Ga", 0.6667, 0.6667, 0.4207], ["Ga", 0.8333, 1.0, 0.4207], ["Ga", 0.6667, 0.1667, 0.4207], ["Ga", 0.8333, 0.5, 0.4207], ["Ga", 0.0, 0.8333, 0.4207], ["Ga", 1.0, 0.3333, 0.4207], ["N", 0.0, 0.5, 0.4074], ["N", 0.1667, 0.8333, 0.4074], ["N", 0.0, 0.0, 0.4074], ["N", 0.1667, 0.3333, 0.4074], ["N", 0.3333, 0.6667, 0.4074], ["N", 0.3333, 0.1667, 0.4074], ["N", 0.5, 0.5, 0.4074], ["N", 0.6667, 0.8333, 0.4074], ["N", 0.5, 0.0, 0.4074], ["N", 0.6667, 0.3333, 0.4074], ["N", 0.8333, 0.6667, 0.4074], ["N", 0.8333, 0.1667, 0.4074], ["Ga", 0.0, 0.5, 0.3668], ["Ga", 0.1667, 0.8333, 0.3668], ["Ga", 0.0, 0.0, 0.3668], ["Ga", 0.1667, 0.3333, 0.3668], ["Ga", 0.3333, 0.6667, 0.3668], ["Ga", 0.3333, 0.1667, 0.3668], ["Ga", 0.5, 0.5, 0.3668], ["Ga", 0.6667, 0.8333, 0.3668], ["Ga", 0.5, 0.0, 0.3668], ["Ga", 0.6667, 0.3333, 0.3668], ["Ga", 0.8333, 0.6667, 0.3668], ["Ga", 0.8333, 0.1667, 0.3668], ["N", 0.1667, 0.6667, 0.3535], ["N", 0.3333, 1.0, 0.3535], ["N", 0.1667, 0.1667, 0.3535], ["N", 0.3333, 0.5, 0.3535], ["N", 0.5, 0.8333, 0.3535], ["N", 0.5, 0.3333, 0.3535], ["N", 0.6667, 0.6667, 0.3535], ["N", 0.8333, 1.0, 0.3535], ["N", 0.6667, 0.1667, 0.3535], ["N", 0.8333, 0.5, 0.3535], ["N", 0.0, 0.8333, 0.3535], ["N", 1.0, 0.3333, 0.3535], ["H", 0.3333, 1.0, 0.3323], ["H", 0.1667, 0.1667, 0.3323], ["H", 0.3333, 0.5, 0.3323], ["H", 0.5, 0.8333, 0.3323], ["H", 0.6667, 0.6667, 0.3323], ["H", 0.6667, 0.1667, 0.3323], ["H", 0.8333, 0.5, 0.3323], ["H", 0.0, 0.8333, 0.3323], ["H", 1.0, 0.3333, 0.3323], ["Ga", 0.0095, 0.5048, 0.9979], ["Ga", 0.1771, 0.8403, 0.0012], ["Ga", 0.9924, 0.9862, 0.9958], ["Ga", 0.1619, 0.3247, 0.0064], ["Ga", 0.3469, 0.6607, 0.9995], ["Ga", 0.3436, 0.1701, 0.9986], ["Ga", 0.498, 0.5144, 0.0004], ["Ga", 0.6462, 0.8149, 0.9947], ["Ga", 0.5046, 0.0042, 0.001], ["Ga", 0.6746, 0.3449, 0.0011], ["Ga", 0.837, 0.6688, 0.9993], ["Ga", 0.8301, 0.1591, 0.006], ["N", 0.178, 0.6692, 0.0116], ["N", 0.3436, 0.0089, 0.0148], ["N", 0.165, 0.1573, 0.0098], ["N", 0.3215, 0.4876, 0.0163], ["N", 0.5001, 0.8383, 0.0134], ["N", 0.5041, 0.3452, 0.0128], ["N", 0.6734, 0.671, 0.0135], ["N", 0.8318, 0.9933, 0.012], ["N", 0.6698, 0.1714, 0.0141], ["N", 0.8453, 0.5057, 0.0127], ["N", 0.0053, 0.833, 0.0133], ["N", 0.9968, 0.3305, 0.0129], ["Ga", 0.169, 0.6675, 0.0529], ["Ga", 0.335, 0.0011, 0.0544], ["Ga", 0.1662, 0.1625, 0.0534], ["Ga", 0.3336, 0.5001, 0.0556], ["Ga", 0.5011, 0.8342, 0.0535], ["Ga", 0.5003, 0.3356, 0.0533], ["Ga", 0.6681, 0.6683, 0.0534], ["Ga", 0.8327, 0.9959, 0.053], ["Ga", 0.6655, 0.1668, 0.0548], ["Ga", 0.8355, 0.5019, 0.0534], ["Ga", 0.0002, 0.833, 0.0533], ["Ga", 0.9994, 0.3345, 0.0549], ["N", 0.0, 0.5, 0.0672], ["N", 0.1667, 0.8333, 0.0672], ["N", 0.0, 0.0, 0.0672], ["N", 0.1667, 0.3333, 0.0672], ["N", 0.3333, 0.6667, 0.0672], ["N", 0.3333, 0.1667, 0.0672], ["N", 0.5, 0.5, 0.0672], ["N", 0.6667, 0.8333, 0.0672], ["N", 0.5, 0.0, 0.0672], ["N", 0.6667, 0.3333, 0.0672], ["N", 0.8333, 0.6667, 0.0672], ["N", 0.8333, 0.1667, 0.0672], ["Ga", 0.0, 0.5, 0.1078], ["Ga", 0.1667, 0.8333, 0.1078], ["Ga", 0.0, 0.0, 0.1078], ["Ga", 0.1667, 0.3333, 0.1078], ["Ga", 0.3333, 0.6667, 0.1078], ["Ga", 0.3333, 0.1667, 0.1078], ["Ga", 0.5, 0.5, 0.1078], ["Ga", 0.6667, 0.8333, 0.1078], ["Ga", 0.5, 0.0, 0.1078], ["Ga", 0.6667, 0.3333, 0.1078], ["Ga", 0.8333, 0.6667, 0.1078], ["Ga", 0.8333, 0.1667, 0.1078], ["N", 0.1667, 0.6667, 0.1211], ["N", 0.3333, 1.0, 0.1211], ["N", 0.1667, 0.1667, 0.1211], ["N", 0.3333, 0.5, 0.1211], ["N", 0.5, 0.8333, 0.1211], ["N", 0.5, 0.3333, 0.1211], ["N", 0.6667, 0.6667, 0.1211], ["N", 0.8333, 1.0, 0.1211], ["N", 0.6667, 0.1667, 0.1211], ["N", 0.8333, 0.5, 0.1211], ["N", 0.0, 0.8333, 0.1211], ["N", 1.0, 0.3333, 0.1211], ["Ga", 0.1667, 0.6667, 0.1617], ["Ga", 0.3333, 1.0, 0.1617], ["Ga", 0.1667, 0.1667, 0.1617], ["Ga", 0.3333, 0.5, 0.1617], ["Ga", 0.5, 0.8333, 0.1617], ["Ga", 0.5, 0.3333, 0.1617], ["Ga", 0.6667, 0.6667, 0.1617], ["Ga", 0.8333, 1.0, 0.1617], ["Ga", 0.6667, 0.1667, 0.1617], ["Ga", 0.8333, 0.5, 0.1617], ["Ga", 0.0, 0.8333, 0.1617], ["Ga", 1.0, 0.3333, 0.1617], ["N", 0.0, 0.5, 0.175], ["N", 0.1667, 0.8333, 0.175], ["N", 0.0, 0.0, 0.175], ["N", 0.1667, 0.3333, 0.175], ["N", 0.3333, 0.6667, 0.175], ["N", 0.3333, 0.1667, 0.175], ["N", 0.5, 0.5, 0.175], ["N", 0.6667, 0.8333, 0.175], ["N", 0.5, 0.0, 0.175], ["N", 0.6667, 0.3333, 0.175], ["N", 0.8333, 0.6667, 0.175], ["N", 0.8333, 0.1667, 0.175], ["Ga", 0.0, 0.5, 0.2157], ["Ga", 0.1667, 0.8333, 0.2157], ["Ga", 0.0, 0.0, 0.2157], ["Ga", 0.1667, 0.3333, 0.2157], ["Ga", 0.3333, 0.6667, 0.2157], ["Ga", 0.3333, 0.1667, 0.2157], ["Ga", 0.5, 0.5, 0.2157], ["Ga", 0.6667, 0.8333, 0.2157], ["Ga", 0.5, 0.0, 0.2157], ["Ga", 0.6667, 0.3333, 0.2157], ["Ga", 0.8333, 0.6667, 0.2157], ["Ga", 0.8333, 0.1667, 0.2157], ["N", 0.1667, 0.6667, 0.229], ["N", 0.3333, 1.0, 0.229], ["N", 0.1667, 0.1667, 0.229], ["N", 0.3333, 0.5, 0.229], ["N", 0.5, 0.8333, 0.229], ["N", 0.5, 0.3333, 0.229], ["N", 0.6667, 0.6667, 0.229], ["N", 0.8333, 1.0, 0.229], ["N", 0.6667, 0.1667, 0.229], ["N", 0.8333, 0.5, 0.229], ["N", 0.0, 0.8333, 0.229], ["N", 1.0, 0.3333, 0.229], ["H", 0.3333, 1.0, 0.2501], ["H", 0.1667, 0.1667, 0.2501], ["H", 0.3333, 0.5, 0.2501], ["H", 0.5, 0.8333, 0.2501], ["H", 0.6667, 0.6667, 0.2501], ["H", 0.6667, 0.1667, 0.2501], ["H", 0.8333, 0.5, 0.2501], ["H", 0.0, 0.8333, 0.2501], ["H", 1.0, 0.3333, 0.2501], ["Si", 0.5804, 0.9985, 0.8809], ["O", 0.7341, 0.7614, 0.6652], ["Si", 0.9025, 0.8018, 0.9412], ["O", 0.805, 0.778, 0.9136], ["Si", 0.7922, 0.6206, 0.748], ["O", 0.4039, 0.1925, 0.9627], ["O", 0.5195, 0.4471, 0.852], ["O", 0.4627, 0.599, 0.6656], ["O", 0.8724, 0.4687, 0.8625], ["O", 0.3041, 0.0759, 0.7061], ["O", 0.9617, 0.3133, 0.6656], ["Si", 0.074, 0.8308, 0.8495], ["O", 0.0028, 0.5255, 0.6948], ["Si", 0.6747, 0.8218, 0.7373], ["O", 0.1495, 0.0892, 0.7943], ["O", 0.8113, 0.6533, 0.622], ["O", 0.9991, 0.4727, 0.6214], ["O", 0.0068, 0.7606, 0.82], ["Si", 0.4142, 0.1122, 0.8976], ["O", 0.2768, 0.3852, 0.876], ["O", 0.2186, 0.9094, 0.9665], ["Si", 0.8923, 0.6252, 0.8043], ["O", 0.5586, 0.8876, 0.8572], ["O", 0.552, 0.0554, 0.9603], ["Si", 0.6512, 0.8416, 0.8383], ["O", 0.2291, 0.4714, 0.7276], ["Mg", 0.2025, 0.3486, 0.6969], ["O", 0.5574, 0.9325, 0.9124], ["O", 0.6518, 0.329, 0.8287], ["O", 0.3851, 0.1015, 0.7975], ["O", 0.5675, 0.8715, 0.6631], ["O", 0.0115, 0.2713, 0.8956], ["O", 0.4421, 0.8779, 0.8008], ["O", 0.7465, 0.737, 0.7489], ["O", 0.8739, 0.0091, 0.8903], ["O", 0.5304, 0.1, 0.7564], ["O", 0.9288, 0.6795, 0.667], ["O", 0.1695, 0.0649, 0.6078], ["O", 0.46, 0.509, 0.7508], ["Si", 0.1234, 0.5639, 0.9325], ["O", 0.4681, 0.964, 0.6195], ["O", 0.1263, 0.7983, 0.7071], ["O", 0.7954, 0.9817, 0.7284], ["O", 0.5613, 0.7344, 0.8134], ["Si", 0.367, 0.3232, 0.8626], ["O", 0.0024, 0.5391, 0.9099], ["O", 0.2905, 0.9839, 0.9139], ["O", 0.229, 0.3552, 0.777], ["O", 0.2449, 0.0307, 0.6566], ["Si", 0.0251, 0.5616, 0.8767], ["O", 0.2428, 0.9645, 0.7523], ["O", 0.2081, 0.4909, 0.9193], ["O", 0.0325, 0.1755, 0.702], ["Si", 0.0491, 0.3696, 0.6374], ["O", 0.4026, 0.2475, 0.7527], ["O", 0.4743, 0.6377, 0.9763], ["O", 0.0095, 0.1329, 0.7566], ["O", 0.3168, 0.2908, 0.6777], ["Si", 0.8415, 0.1386, 0.8116], ["O", 0.8292, 0.242, 0.8339], ["O", 0.0284, 0.9538, 0.7231], ["O", 0.676, 0.3431, 0.6225], ["O", 0.7037, 0.9554, 0.6149], ["Si", 0.6422, 0.2533, 0.6516], ["Si", 0.5059, 0.4049, 0.7636], ["Mg", 0.5531, 0.0708, 0.7973], ["Mg", 0.8603, 0.5148, 0.6386], ["O", 0.9067, 0.4872, 0.8092], ["O", 0.5475, 0.2017, 0.9179], ["O", 0.3718, 0.2203, 0.8855], ["Si", 0.1043, 0.2007, 0.7834], ["O", 0.8554, 0.6245, 0.718], ["O", 0.736, 0.1348, 0.8814], ["Si", 0.8575, 0.7569, 0.6493], ["Si", 0.86, 0.1398, 0.9002], ["O", 0.5028, 0.4029, 0.7972], ["O", 0.7417, 0.591, 0.8171], ["O", 0.6825, 0.1326, 0.6481], ["O", 0.4705, 0.0503, 0.8735], ["O", 0.2103, 0.4499, 0.6479], ["O", 0.0353, 0.8017, 0.9265], ["O", 0.822, 0.6704, 0.962], ["Si", 0.9847, 0.6606, 0.6982], ["Si", 0.4753, 0.7668, 0.7884], ["O", 0.0598, 0.497, 0.9622], ["O", 0.5867, 0.752, 0.7092], ["Si", 0.8405, 0.8531, 0.8835], ["Si", 0.6453, 0.9976, 0.941], ["Si", 0.173, 0.9492, 0.7218], ["O", 0.2126, 0.9721, 0.8397], ["O", 0.1379, 0.8179, 0.62], ["Si", 0.3404, 0.163, 0.677], ["O", 0.0064, 0.2089, 0.8071], ["O", 0.3904, 0.6667, 0.6181], ["Si", 0.8173, 0.3793, 0.8341], ["O", 0.2988, 0.2336, 0.8348], ["O", 0.4984, 0.2071, 0.6664], ["Si", 0.3882, 0.0997, 0.7621], ["O", 0.7791, 0.9838, 0.8248], ["O", 0.3409, 0.6266, 0.7762], ["O", 0.6693, 0.9014, 0.9614], ["O", 0.5823, 0.8366, 0.7611], ["Si", 0.5452, 0.2046, 0.9511], ["O", 0.7493, 0.1341, 0.7854], ["O", 0.7711, 0.3775, 0.6699], ["O", 0.9775, 0.8672, 0.8684], ["Si", 0.9718, 0.0665, 0.7258], ["Si", 0.3047, 0.4925, 0.7564], ["Si", 0.5981, 0.9719, 0.6366], ["Si", 0.3738, 0.5384, 0.6373], ["Si", 0.195, 0.8583, 0.935], ["O", 0.4218, 0.4449, 0.6195], ["Si", 0.8868, 0.3589, 0.69], ["O", 0.2308, 0.7317, 0.9334], ["O", 0.9578, 0.9475, 0.9587], ["O", 0.1282, 0.5032, 0.8676], ["Si", 0.2593, 0.0954, 0.8171], ["Si", 0.6006, 0.4455, 0.8241], ["O", 0.9092, 0.6596, 0.7716], ["Mg", 0.7186, 0.1342, 0.7449], ["O", 0.8144, 0.2636, 0.7155], ["O", 0.0328, 0.2547, 0.6138], ["O", 0.1033, 0.7233, 0.867], ["O", 0.6659, 0.4632, 0.7534], ["Si", 0.1378, 0.9527, 0.6328], ["O", 0.6841, 0.3315, 0.9637], ["O", 0.9771, 0.9114, 0.6409], ["O", 0.8, 0.1269, 0.932], ["Si", 0.5874, 0.7475, 0.6761], ["O", 0.7157, 0.7783, 0.8607], ["Si", 0.1593, 0.4106, 0.8896]]}, "structure_after_r2scan": {"lattice_angstrom": [[9.567, 5.524, 0.0], [-9.567, 5.524, 0.0], [0.0, 0.0, 48.17]], "sites_fractional": [["Ga", 0.9988, 0.4979, 0.5826], ["Ga", 0.1616, 0.8281, 0.583], ["Ga", 0.011, 0.0077, 0.5802], ["Ga", 0.168, 0.3416, 0.5804], ["Ga", 0.3377, 0.6692, 0.5819], ["Ga", 0.3138, 0.1571, 0.5813], ["Ga", 0.4952, 0.4959, 0.5825], ["Ga", 0.6646, 0.841, 0.583], ["Ga", 0.4936, 0.9937, 0.5826], ["Ga", 0.66, 0.3246, 0.5847], ["Ga", 0.8284, 0.6683, 0.5828], ["Ga", 0.8403, 0.1645, 0.584], ["N", 0.1657, 0.6644, 0.57], ["N", 0.3276, 0.9978, 0.5695], ["N", 0.1666, 0.18, 0.566], ["N", 0.3335, 0.5014, 0.5676], ["N", 0.4988, 0.8338, 0.5675], ["N", 0.4938, 0.3245, 0.5708], ["N", 0.6617, 0.6682, 0.5705], ["N", 0.8395, 0.0005, 0.5692], ["N", 0.6685, 0.1628, 0.5712], ["N", 0.8283, 0.4975, 0.5712], ["N", 0.9955, 0.831, 0.5687], ["N", 1.0, 0.3362, 0.5682], ["Ga", 0.1669, 0.6663, 0.5291], ["Ga", 0.3328, 0.9994, 0.5288], ["Ga", 0.167, 0.1689, 0.5268], ["Ga", 0.3332, 0.5002, 0.528], ["Ga", 0.4999, 0.8332, 0.5281], ["Ga", 0.4993, 0.332, 0.5294], ["Ga", 0.6659, 0.6676, 0.5293], ["Ga", 0.8341, 0.0003, 0.5288], ["Ga", 0.6673, 0.1661, 0.5297], ["Ga", 0.8326, 0.4995, 0.5295], ["Ga", 0.9992, 0.8325, 0.5285], ["Ga", 0.0001, 0.3336, 0.5282], ["N", 0.0, 0.5, 0.5153], ["N", 0.1667, 0.8333, 0.5153], ["N", 0.0, 0.0, 0.5153], ["N", 0.1667, 0.3333, 0.5153], ["N", 0.3333, 0.6667, 0.5153], ["N", 0.3333, 0.1667, 0.5153], ["N", 0.5, 0.5, 0.5153], ["N", 0.6667, 0.8333, 0.5153], ["N", 0.5, 0.0, 0.5153], ["N", 0.6667, 0.3333, 0.5153], ["N", 0.8333, 0.6667, 0.5153], ["N", 0.8333, 0.1667, 0.5153], ["Ga", 0.0, 0.5, 0.4746], ["Ga", 0.1667, 0.8333, 0.4746], ["Ga", 0.0, 0.0, 0.4746], ["Ga", 0.1667, 0.3333, 0.4746], ["Ga", 0.3333, 0.6667, 0.4746], ["Ga", 0.3333, 0.1667, 0.4746], ["Ga", 0.5, 0.5, 0.4746], ["Ga", 0.6667, 0.8333, 0.4746], ["Ga", 0.5, 0.0, 0.4746], ["Ga", 0.6667, 0.3333, 0.4746], ["Ga", 0.8333, 0.6667, 0.4746], ["Ga", 0.8333, 0.1667, 0.4746], ["N", 0.1667, 0.6667, 0.4613], ["N", 0.3333, 1.0, 0.4613], ["N", 0.1667, 0.1667, 0.4613], ["N", 0.3333, 0.5, 0.4613], ["N", 0.5, 0.8333, 0.4613], ["N", 0.5, 0.3333, 0.4613], ["N", 0.6667, 0.6667, 0.4613], ["N", 0.8333, 1.0, 0.4613], ["N", 0.6667, 0.1667, 0.4613], ["N", 0.8333, 0.5, 0.4613], ["N", 0.0, 0.8333, 0.4613], ["N", 1.0, 0.3333, 0.4613], ["Ga", 0.1667, 0.6667, 0.4207], ["Ga", 0.3333, 1.0, 0.4207], ["Ga", 0.1667, 0.1667, 0.4207], ["Ga", 0.3333, 0.5, 0.4207], ["Ga", 0.5, 0.8333, 0.4207], ["Ga", 0.5, 0.3333, 0.4207], ["Ga", 0.6667, 0.6667, 0.4207], ["Ga", 0.8333, 1.0, 0.4207], ["Ga", 0.6667, 0.1667, 0.4207], ["Ga", 0.8333, 0.5, 0.4207], ["Ga", 0.0, 0.8333, 0.4207], ["Ga", 1.0, 0.3333, 0.4207], ["N", 0.0, 0.5, 0.4074], ["N", 0.1667, 0.8333, 0.4074], ["N", 0.0, 0.0, 0.4074], ["N", 0.1667, 0.3333, 0.4074], ["N", 0.3333, 0.6667, 0.4074], ["N", 0.3333, 0.1667, 0.4074], ["N", 0.5, 0.5, 0.4074], ["N", 0.6667, 0.8333, 0.4074], ["N", 0.5, 0.0, 0.4074], ["N", 0.6667, 0.3333, 0.4074], ["N", 0.8333, 0.6667, 0.4074], ["N", 0.8333, 0.1667, 0.4074], ["Ga", 0.0, 0.5, 0.3668], ["Ga", 0.1667, 0.8333, 0.3668], ["Ga", 0.0, 0.0, 0.3668], ["Ga", 0.1667, 0.3333, 0.3668], ["Ga", 0.3333, 0.6667, 0.3668], ["Ga", 0.3333, 0.1667, 0.3668], ["Ga", 0.5, 0.5, 0.3668], ["Ga", 0.6667, 0.8333, 0.3668], ["Ga", 0.5, 0.0, 0.3668], ["Ga", 0.6667, 0.3333, 0.3668], ["Ga", 0.8333, 0.6667, 0.3668], ["Ga", 0.8333, 0.1667, 0.3668], ["N", 0.1667, 0.6667, 0.3535], ["N", 0.3333, 1.0, 0.3535], ["N", 0.1667, 0.1667, 0.3535], ["N", 0.3333, 0.5, 0.3535], ["N", 0.5, 0.8333, 0.3535], ["N", 0.5, 0.3333, 0.3535], ["N", 0.6667, 0.6667, 0.3535], ["N", 0.8333, 1.0, 0.3535], ["N", 0.6667, 0.1667, 0.3535], ["N", 0.8333, 0.5, 0.3535], ["N", 0.0, 0.8333, 0.3535], ["N", 1.0, 0.3333, 0.3535], ["H", 0.3333, 1.0, 0.3323], ["H", 0.1667, 0.1667, 0.3323], ["H", 0.3333, 0.5, 0.3323], ["H", 0.5, 0.8333, 0.3323], ["H", 0.6667, 0.6667, 0.3323], ["H", 0.6667, 0.1667, 0.3323], ["H", 0.8333, 0.5, 0.3323], ["H", 0.0, 0.8333, 0.3323], ["H", 1.0, 0.3333, 0.3323], ["Ga", 0.0103, 0.503, 0.9977], ["Ga", 0.1779, 0.8381, 0.0014], ["Ga", 0.9919, 0.9857, 0.9961], ["Ga", 0.1609, 0.3254, 0.0061], ["Ga", 0.3451, 0.6615, 0.9994], ["Ga", 0.3417, 0.1714, 0.9993], ["Ga", 0.4988, 0.5162, 0.0001], ["Ga", 0.6445, 0.8141, 0.9948], ["Ga", 0.4992, 0.0023, 0.0], ["Ga", 0.6721, 0.3426, 1.0], ["Ga", 0.834, 0.6672, 0.0001], ["Ga", 0.8268, 0.1553, 0.0053], ["N", 0.1756, 0.6659, 0.0125], ["N", 0.3411, 0.0095, 0.015], ["N", 0.1637, 0.158, 0.0104], ["N", 0.3218, 0.4881, 0.0159], ["N", 0.4983, 0.839, 0.0134], ["N", 0.5039, 0.3461, 0.0125], ["N", 0.6716, 0.6709, 0.0143], ["N", 0.8326, 0.9923, 0.0125], ["N", 0.6673, 0.1698, 0.0135], ["N", 0.8435, 0.5029, 0.0121], ["N", 0.0061, 0.8316, 0.013], ["N", 0.9943, 0.328, 0.0129], ["Ga", 0.1687, 0.6667, 0.0531], ["Ga", 0.3349, 0.0012, 0.0544], ["Ga", 0.166, 0.1627, 0.0533], ["Ga", 0.3336, 0.5002, 0.0554], ["Ga", 0.5008, 0.8346, 0.0533], ["Ga", 0.5005, 0.336, 0.0531], ["Ga", 0.6676, 0.6683, 0.0537], ["Ga", 0.8329, 0.996, 0.0531], ["Ga", 0.6651, 0.1667, 0.0542], ["Ga", 0.8351, 0.5012, 0.0531], ["Ga", 0.0006, 0.833, 0.0532], ["Ga", 0.9988, 0.334, 0.0546], ["N", 0.0, 0.5, 0.0672], ["N", 0.1667, 0.8333, 0.0672], ["N", 0.0, 0.0, 0.0672], ["N", 0.1667, 0.3333, 0.0672], ["N", 0.3333, 0.6667, 0.0672], ["N", 0.3333, 0.1667, 0.0672], ["N", 0.5, 0.5, 0.0672], ["N", 0.6667, 0.8333, 0.0672], ["N", 0.5, 0.0, 0.0672], ["N", 0.6667, 0.3333, 0.0672], ["N", 0.8333, 0.6667, 0.0672], ["N", 0.8333, 0.1667, 0.0672], ["Ga", 0.0, 0.5, 0.1078], ["Ga", 0.1667, 0.8333, 0.1078], ["Ga", 0.0, 0.0, 0.1078], ["Ga", 0.1667, 0.3333, 0.1078], ["Ga", 0.3333, 0.6667, 0.1078], ["Ga", 0.3333, 0.1667, 0.1078], ["Ga", 0.5, 0.5, 0.1078], ["Ga", 0.6667, 0.8333, 0.1078], ["Ga", 0.5, 0.0, 0.1078], ["Ga", 0.6667, 0.3333, 0.1078], ["Ga", 0.8333, 0.6667, 0.1078], ["Ga", 0.8333, 0.1667, 0.1078], ["N", 0.1667, 0.6667, 0.1211], ["N", 0.3333, 1.0, 0.1211], ["N", 0.1667, 0.1667, 0.1211], ["N", 0.3333, 0.5, 0.1211], ["N", 0.5, 0.8333, 0.1211], ["N", 0.5, 0.3333, 0.1211], ["N", 0.6667, 0.6667, 0.1211], ["N", 0.8333, 1.0, 0.1211], ["N", 0.6667, 0.1667, 0.1211], ["N", 0.8333, 0.5, 0.1211], ["N", 0.0, 0.8333, 0.1211], ["N", 1.0, 0.3333, 0.1211], ["Ga", 0.1667, 0.6667, 0.1617], ["Ga", 0.3333, 1.0, 0.1617], ["Ga", 0.1667, 0.1667, 0.1617], ["Ga", 0.3333, 0.5, 0.1617], ["Ga", 0.5, 0.8333, 0.1617], ["Ga", 0.5, 0.3333, 0.1617], ["Ga", 0.6667, 0.6667, 0.1617], ["Ga", 0.8333, 1.0, 0.1617], ["Ga", 0.6667, 0.1667, 0.1617], ["Ga", 0.8333, 0.5, 0.1617], ["Ga", 0.0, 0.8333, 0.1617], ["Ga", 1.0, 0.3333, 0.1617], ["N", 0.0, 0.5, 0.175], ["N", 0.1667, 0.8333, 0.175], ["N", 0.0, 0.0, 0.175], ["N", 0.1667, 0.3333, 0.175], ["N", 0.3333, 0.6667, 0.175], ["N", 0.3333, 0.1667, 0.175], ["N", 0.5, 0.5, 0.175], ["N", 0.6667, 0.8333, 0.175], ["N", 0.5, 0.0, 0.175], ["N", 0.6667, 0.3333, 0.175], ["N", 0.8333, 0.6667, 0.175], ["N", 0.8333, 0.1667, 0.175], ["Ga", 0.0, 0.5, 0.2157], ["Ga", 0.1667, 0.8333, 0.2157], ["Ga", 0.0, 0.0, 0.2157], ["Ga", 0.1667, 0.3333, 0.2157], ["Ga", 0.3333, 0.6667, 0.2157], ["Ga", 0.3333, 0.1667, 0.2157], ["Ga", 0.5, 0.5, 0.2157], ["Ga", 0.6667, 0.8333, 0.2157], ["Ga", 0.5, 0.0, 0.2157], ["Ga", 0.6667, 0.3333, 0.2157], ["Ga", 0.8333, 0.6667, 0.2157], ["Ga", 0.8333, 0.1667, 0.2157], ["N", 0.1667, 0.6667, 0.229], ["N", 0.3333, 1.0, 0.229], ["N", 0.1667, 0.1667, 0.229], ["N", 0.3333, 0.5, 0.229], ["N", 0.5, 0.8333, 0.229], ["N", 0.5, 0.3333, 0.229], ["N", 0.6667, 0.6667, 0.229], ["N", 0.8333, 1.0, 0.229], ["N", 0.6667, 0.1667, 0.229], ["N", 0.8333, 0.5, 0.229], ["N", 0.0, 0.8333, 0.229], ["N", 1.0, 0.3333, 0.229], ["H", 0.3333, 1.0, 0.2501], ["H", 0.1667, 0.1667, 0.2501], ["H", 0.3333, 0.5, 0.2501], ["H", 0.5, 0.8333, 0.2501], ["H", 0.6667, 0.6667, 0.2501], ["H", 0.6667, 0.1667, 0.2501], ["H", 0.8333, 0.5, 0.2501], ["H", 0.0, 0.8333, 0.2501], ["H", 1.0, 0.3333, 0.2501], ["Si", 0.5578, 0.9674, 0.8818], ["O", 0.6963, 0.7246, 0.6634], ["Si", 0.9046, 0.7947, 0.9428], ["O", 0.8203, 0.7719, 0.9136], ["Si", 0.7833, 0.6036, 0.749], ["O", 0.3878, 0.1802, 0.9628], ["O", 0.4982, 0.4142, 0.8511], ["O", 0.4127, 0.569, 0.6652], ["O", 0.8622, 0.4533, 0.8636], ["O", 0.2753, 0.0723, 0.7043], ["O", 0.0053, 0.3309, 0.668], ["Si", 0.065, 0.8208, 0.8503], ["O", 0.0022, 0.5211, 0.6947], ["Si", 0.6514, 0.7925, 0.7369], ["O", 0.1387, 0.0545, 0.791], ["O", 0.8044, 0.6454, 0.6215], ["O", 0.9864, 0.462, 0.6219], ["O", 0.9774, 0.7457, 0.823], ["Si", 0.394, 0.0892, 0.8972], ["O", 0.2516, 0.3545, 0.8723], ["O", 0.2526, 0.8775, 0.9672], ["Si", 0.8747, 0.6106, 0.8058], ["O", 0.5348, 0.8448, 0.861], ["O", 0.548, 0.0577, 0.9601], ["Si", 0.6359, 0.8167, 0.8404], ["O", 0.2106, 0.435, 0.7296], ["Mg", 0.178, 0.3125, 0.6986], ["O", 0.5462, 0.9187, 0.9146], ["O", 0.6457, 0.3072, 0.8298], ["O", 0.3789, 0.0745, 0.7952], ["O", 0.5351, 0.8424, 0.6641], ["O", 0.989, 0.2592, 0.8909], ["O", 0.4286, 0.848, 0.8019], ["O", 0.7266, 0.7105, 0.7478], ["O", 0.8571, 0.9951, 0.8924], ["O", 0.5312, 0.0754, 0.7551], ["O", 0.8982, 0.6535, 0.668], ["O", 0.1486, 0.0551, 0.6091], ["O", 0.4454, 0.4789, 0.7518], ["Si", 0.1209, 0.5442, 0.9313], ["O", 0.458, 0.9503, 0.6191], ["O", 0.1157, 0.7934, 0.703], ["O", 0.775, 0.9531, 0.7288], ["O", 0.5514, 0.7095, 0.8151], ["Si", 0.3428, 0.2908, 0.86], ["O", 0.9926, 0.5182, 0.9106], ["O", 0.2735, 0.9662, 0.9152], ["O", 0.2143, 0.3215, 0.7786], ["O", 0.2513, 0.0261, 0.6537], ["Si", 0.0149, 0.5487, 0.8775], ["O", 0.247, 0.9432, 0.7486], ["O", 0.193, 0.4588, 0.9178], ["O", 0.0144, 0.1344, 0.7017], ["Si", 0.0202, 0.3408, 0.6345], ["O", 0.4032, 0.2238, 0.7507], ["O", 0.4774, 0.643, 0.9763], ["O", 0.9865, 0.1127, 0.757], ["O", 0.2968, 0.2797, 0.6734], ["Si", 0.8335, 0.1203, 0.8134], ["O", 0.8422, 0.2393, 0.8344], ["O", 0.0126, 0.9264, 0.7278], ["O", 0.6656, 0.3228, 0.6236], ["O", 0.6783, 0.9126, 0.6177], ["Si", 0.6343, 0.2331, 0.6532], ["Si", 0.499, 0.3788, 0.7633], ["Mg", 0.5454, 0.0377, 0.7957], ["Mg", 0.8441, 0.4993, 0.6389], ["O", 0.8983, 0.4783, 0.8103], ["O", 0.5269, 0.1896, 0.9169], ["O", 0.3431, 0.1872, 0.8834], ["Si", 0.0878, 0.1665, 0.7836], ["O", 0.8538, 0.6091, 0.7198], ["O", 0.7106, 0.1071, 0.8791], ["Si", 0.8355, 0.7385, 0.6501], ["Si", 0.8412, 0.1286, 0.898], ["O", 0.4905, 0.3664, 0.7967], ["O", 0.7194, 0.5657, 0.8173], ["O", 0.6605, 0.103, 0.6507], ["O", 0.446, 0.0165, 0.8747], ["O", 0.1863, 0.3909, 0.6253], ["O", 0.0343, 0.7727, 0.9342], ["O", 0.8028, 0.6706, 0.9635], ["Si", 0.9739, 0.649, 0.6978], ["Si", 0.4608, 0.7351, 0.7899], ["O", 0.0712, 0.4942, 0.9627], ["O", 0.5614, 0.7211, 0.7089], ["Si", 0.8434, 0.8488, 0.8839], ["Si", 0.6415, 0.0004, 0.9413], ["Si", 0.161, 0.936, 0.7208], ["O", 0.2079, 0.9455, 0.8373], ["O", 0.1206, 0.808, 0.62], ["Si", 0.3301, 0.1574, 0.6753], ["O", 0.9937, 0.1631, 0.8093], ["O", 0.3675, 0.6534, 0.6184], ["Si", 0.8129, 0.3658, 0.8348], ["O", 0.2805, 0.202, 0.832], ["O", 0.4967, 0.2074, 0.6691], ["Si", 0.389, 0.0765, 0.76], ["O", 0.7506, 0.9679, 0.8279], ["O", 0.3267, 0.5918, 0.7786], ["O", 0.6793, 0.9205, 0.9635], ["O", 0.5624, 0.8033, 0.7619], ["Si", 0.5305, 0.1994, 0.9501], ["O", 0.7466, 0.1193, 0.7865], ["O", 0.7774, 0.3531, 0.6693], ["O", 0.989, 0.8832, 0.8693], ["Si", 0.9516, 0.0352, 0.7271], ["Si", 0.2894, 0.4594, 0.7582], ["Si", 0.5784, 0.9447, 0.6375], ["Si", 0.3583, 0.519, 0.6336], ["Si", 0.1995, 0.8344, 0.9359], ["O", 0.45, 0.4608, 0.619], ["Si", 0.8994, 0.3528, 0.6903], ["O", 0.2332, 0.7103, 0.9285], ["O", 0.9673, 0.9451, 0.959], ["O", 0.1246, 0.5, 0.8672], ["Si", 0.2499, 0.066, 0.8142], ["Si", 0.5856, 0.4152, 0.8241], ["O", 0.8965, 0.6507, 0.7734], ["Mg", 0.7279, 0.1253, 0.7454], ["O", 0.8309, 0.2551, 0.7157], ["O", 0.9262, 0.1975, 0.6181], ["O", 0.0846, 0.7117, 0.8693], ["O", 0.6608, 0.4439, 0.7539], ["Si", 0.1226, 0.942, 0.6339], ["O", 0.6679, 0.3305, 0.9624], ["O", 0.9652, 0.8951, 0.6459], ["O", 0.789, 0.131, 0.93], ["Si", 0.551, 0.7139, 0.6756], ["O", 0.7188, 0.7657, 0.8613], ["Si", 0.144, 0.3913, 0.8868]]}, "definitions": "The barrier for holes is the channel's valence edge less the insulator's, and that for electrons is the insulator's conduction edge less the channel's. By our own rule, the glass's valence edge passes over one filled level for every 20 anions, which in oxides usually puts it 0.2 to 0.7 eV under the highest, and with nitrogen can put it further. Its conduction edge passes over up to as many empty levels that are spread over fewer than ten atoms.", "run_times": ["r²SCAN and HSE06 on the channel's crystal (4 atoms): 11 s on 16 vCPUs (Intel Xeon).", "melt, quench and vibrations of the glass with PET-MAD, 6 runs (116 atoms): 1,085 to 1,237 s each on 4 vCPUs (Intel Xeon).", "r²SCAN relaxation of the glass in the DFT code, 6 runs (116 atoms): 180 to 485 s each on 16 vCPUs (AMD EPYC, Intel Xeon).", "levels of the glass in the DFT code, once with HSE06 and twice with dielectric-dependent PBE0, 6 runs (116 atoms): 208 to 313 s each on 16 vCPUs (AMD EPYC).", "melt and quench of the insulator on the channel with PET-MAD, 10 runs (299 atoms): 1,183 to 1,968 s each on 16 vCPUs (AMD EPYC).", "r²SCAN relaxation of the stack in the DFT code, 10 runs (389 atoms): 320 to 684 s each on 16 vCPUs (AMD EPYC)."]}